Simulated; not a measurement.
{"material": "amorphous Ge₈As₅Se₇₁S₁₆", "family": "infrared chalcogenide glasses", "design": {"base": "Se", "second": "As", "second_percent": 5, "third": "S", "third_percent": 16, "fourth": "Ge", "fourth_percent": 8}, "nominal_atomic_percent": {"As": 5.0, "Ge": 8.0, "S": 16.0, "Se": 71.0}, "method": "One cell of this glass, which learned potentials quenched from the melt and DFT then relaxed. One cell's values scatter about the glass's. The melts were cooled under a load, which was chosen to bring six trial glasses near their measured densities. So fast a quench leaves more disorder than a real glass has, and the composition may really crystallise or unmix. VASP then calculated the cells in r²SCAN+rVV10 at one k-point, without spin. A cell counts as relaxed if no force is over 0.15 eV/Å. A learned potential proposes how the ions follow a strain or a field, and directions in which it slides are pinned. That can leave one cell's modulus a fifth too high. The moduli are Voigt's averages, an upper bound. Neighbours are counted within 0.4 Å of the sum of their covalent radii but not across four-membered rings, and their means are over the atoms. The mean bond length averages each kind of bond's median. The formation energy is from the elements' crystals and molecules, whose runs had their own cutoff and k-meshes, with no correction. The electrons' responses are plain r²SCAN's. The spectrum is of independent electrons on a finer mesh, with the empty bands raised by HSE06's shift. Tauc's line is fitted where α is 100,000 to 400,000 per cm. The index is at 1550 nm, from that spectrum alone. The index leaves out the defects' absorption, below the Tauc gap or under 0.25 eV in r²SCAN. A nearly gapless cell's index can be a fifth from the others'.", "check_against_measurements": {"summary": "Against measurements on chalcogenide films and glasses, this method's mean error, and its root-mean-square error in a change, were: density 3% low and 4% (32 cases, and 1 with no value); Young's modulus 14% low and 20% (32 cases); index 7% high and 11% (18 cases); dielectric constant κ 4% high and 24% (8 cases, and 2 with no value); Tauc gap 22% low and 29% (27 cases). Over amorphous materials of all sorts, they were 1% high and 2% for 50 bond lengths, and 1% high and 13% for 53 coordination numbers. Between like materials the Tauc gap did no better than predicting no change. There were too few cases to judge dielectric constant κ. No formation energy or thermal conductivity was compared.", "properties": {"density": {"bar": "met", "least_change_taken_as_resolved": "10%"}, "Young's modulus": {"bar": "missed, with an error in a change of 20%, against a bar of 13% and 44% for predicting no change", "least_change_taken_as_resolved": "22%"}, "refractive index": {"bar": "missed, with an error in a change of 11%, against a bar of 3.5% and 22% for predicting no change", "least_change_taken_as_resolved": "13%"}, "mean bond length": {"bar": "missed, with an error in a change of 2.7% among films, against a bar of 2% and 22% for predicting no change", "least_change_taken_as_resolved": "4%"}, "mean coordination number": {"bar": "missed, with an error in a change of 13% (15% among films), against a bar of 10% and 69% for predicting no change", "least_change_taken_as_resolved": "17%"}}, "failed": {"Tauc gap, between like materials": "an error in a change of 29%, against a bar of 9% and 24% for predicting no change"}}, "atoms_in_the_cell": {"As": 4, "Ge": 8, "S": 16, "Se": 70}, "density_g_per_cm3": 3.959, "youngs_modulus_gpa": 13.211, "mean_coordination": 2.204, "mean_bond_length_angstrom": 2.331, "formation_energy_ev_per_atom": 0.002, "static_dielectric_constant": 7.751, "refractive_index": 2.535, "tauc_gap_ev": 1.701, "bulk_modulus_gpa": 10.237, "shear_modulus_gpa": 5.141, "electronic_dielectric_constant": 6.481, "hse06_gap_between_levels_at_gamma_ev": 1.776, "failures": [], "structure_from_the_learned_potential": {"cubic_cell_side_angstrom": 14.318, "positions_angstrom": {"As": [[2.272, 1.8, 2.683], [12.378, 10.412, 6.058], [8.724, 8.33, 0.638], [10.158, 6.594, 12.167]], "Ge": [[11.282, 6.873, 3.711], [0.502, 13.498, 2.73], [6.285, 2.259, 3.864], [11.244, 5.443, 0.572], [11.769, 4.59, 6.305], [4.244, 4.591, 5.453], [12.821, 10.091, 10.672], [1.23, 3.251, 8.819]], "S": [[4.871, 7.855, 11.093], [8.402, 1.825, 12.165], [4.522, 12.318, 11.913], [12.612, 1.866, 12.441], [7.589, 3.09, 8.472], [0.649, 4.999, 7.561], [0.729, 11.532, 1.677], [1.236, 8.123, 7.252], [3.073, 8.052, 6.271], [11.755, 13.587, 14.171], [3.227, 11.601, 6.007], [9.911, 5.751, 2.353], [9.876, 4.663, 13.289], [6.213, 5.436, 4.784], [12.885, 3.467, 11.193], [4.777, 11.221, 4.734]], "Se": [[6.569, 8.063, 1.725], [3.032, 7.962, 9.722], [6.737, 2.224, 13.483], [9.936, 7.53, 5.56], [6.841, 8.66, 8.232], [2.702, 0.026, 9.925], [13.961, 1.829, 5.884], [11.919, 7.448, 13.91], [2.278, 14.191, 4.124], [2.428, 5.238, 4.08], [13.38, 12.004, 9.277], [0.374, 9.313, 11.92], [2.134, 9.948, 10.479], [3.821, 0.172, 11.958], [9.911, 1.711, 1.491], [0.765, 3.713, 11.123], [0.615, 0.937, 1.136], [8.73, 10.799, 0.394], [13.546, 0.162, 11.476], [9.697, 3.321, 9.299], [11.661, 2.217, 6.126], [7.696, 1.288, 7.265], [10.356, 10.845, 4.576], [1.265, 7.679, 0.916], [4.126, 1.413, 1.101], [3.923, 10.316, 1.058], [1.13, 5.945, 13.688], [6.314, 4.413, 2.828], [12.413, 11.549, 14.021], [5.456, 3.755, 12.14], [2.785, 7.582, 4.152], [7.61, 9.314, 3.431], [4.38, 13.969, 8.313], [4.766, 5.209, 13.787], [12.922, 3.827, 1.067], [4.029, 5.199, 7.755], [11.698, 8.471, 9.329], [2.417, 11.963, 0.317], [0.308, 1.191, 8.024], [3.267, 8.474, 14.145], [6.17, 12.903, 4.983], [5.891, 0.503, 2.31], [4.425, 2.231, 5.344], [12.145, 8.815, 2.65], [8.071, 7.801, 12.725], [7.488, 12.012, 6.797], [13.062, 5.537, 4.543], [11.129, 10.523, 12.29], [8.222, 12.589, 11.924], [12.653, 13.279, 3.694], [9.906, 5.574, 9.612], [6.383, 6.979, 9.787], [11.842, 13.59, 10.053], [9.514, 5.258, 6.04], [7.737, 0.205, 10.779], [10.063, 13.715, 1.41], [8.192, 10.138, 9.489], [11.724, 2.657, 2.704], [13.116, 12.762, 5.922], [3.624, 3.136, 8.801], [2.684, 4.378, 0.207], [10.263, 10.104, 8.404], [0.525, 10.194, 7.232], [6.21, 12.069, 13.223], [8.33, 1.764, 5.027], [13.701, 9.392, 4.356], [4.21, 11.648, 7.995], [12.886, 5.309, 8.322], [7.544, 11.407, 2.371], [9.66, 12.502, 6.096]]}}, "structure_relaxed_by_dft": {"cubic_cell_side_angstrom": 14.265, "positions_angstrom": {"As": [[2.092, 1.985, 2.567], [12.08, 10.565, 5.968], [8.532, 8.087, 0.633], [10.071, 6.534, 12.124]], "Ge": [[11.265, 6.635, 3.776], [0.523, 13.462, 2.769], [6.169, 2.288, 3.807], [11.048, 5.314, 0.745], [11.729, 4.593, 6.623], [4.273, 4.731, 5.306], [12.665, 10.004, 10.661], [1.374, 3.351, 8.952]], "S": [[5.0, 8.349, 11.04], [8.363, 1.668, 12.228], [4.799, 11.816, 11.485], [12.698, 1.803, 12.563], [7.347, 3.236, 8.604], [0.676, 5.127, 7.79], [0.902, 11.451, 1.857], [1.916, 7.779, 6.819], [3.704, 8.191, 5.867], [11.646, 13.445, 14.183], [3.059, 11.695, 5.832], [9.732, 5.58, 2.54], [9.79, 4.615, 13.28], [6.286, 5.439, 4.576], [13.022, 3.404, 11.32], [4.568, 11.438, 4.47]], "Se": [[6.283, 7.885, 1.541], [3.21, 8.211, 9.623], [6.603, 2.039, 13.468], [10.041, 7.598, 5.594], [6.83, 8.467, 8.044], [2.748, 14.181, 9.975], [13.839, 1.879, 6.106], [11.783, 7.493, 0.115], [2.239, 0.152, 4.108], [2.474, 5.489, 3.938], [13.309, 11.911, 9.29], [0.321, 9.154, 11.743], [1.906, 10.028, 10.157], [4.058, 13.925, 11.892], [9.744, 1.557, 1.538], [0.958, 3.676, 11.287], [0.515, 0.857, 1.08], [8.784, 10.553, 0.607], [13.554, 0.044, 11.627], [9.43, 3.52, 9.497], [11.551, 2.219, 6.571], [7.575, 1.504, 7.291], [10.356, 10.779, 4.304], [1.388, 7.858, 0.859], [4.067, 1.685, 1.082], [4.044, 10.327, 0.857], [1.088, 5.939, 13.832], [6.246, 4.377, 2.639], [12.417, 11.443, 14.063], [5.183, 3.27, 11.968], [3.215, 7.721, 3.739], [7.255, 8.911, 3.416], [4.293, 13.955, 8.216], [4.689, 5.206, 13.157], [12.74, 3.702, 1.214], [4.067, 5.404, 7.589], [11.452, 8.546, 9.196], [2.502, 12.048, 0.415], [0.397, 1.3, 8.201], [3.235, 8.601, 13.777], [5.97, 13.078, 4.875], [5.64, 0.483, 2.32], [4.304, 2.371, 5.296], [12.515, 8.118, 2.377], [8.022, 7.752, 12.56], [7.39, 12.007, 6.506], [12.975, 5.281, 4.731], [11.088, 10.365, 12.377], [8.449, 12.373, 11.714], [12.63, 13.448, 3.744], [9.757, 5.806, 9.72], [6.256, 7.039, 9.834], [11.865, 13.519, 10.104], [9.517, 5.468, 6.462], [7.836, 0.124, 10.737], [9.979, 13.516, 1.513], [7.907, 10.125, 9.379], [11.489, 2.545, 2.814], [13.028, 12.824, 5.955], [3.775, 3.377, 8.775], [2.9, 4.637, 0.336], [10.006, 10.255, 8.381], [0.623, 9.508, 6.903], [6.449, 11.618, 12.887], [8.21, 2.004, 5.061], [13.812, 9.48, 4.71], [4.074, 11.631, 7.796], [12.884, 5.386, 8.58], [7.441, 11.071, 2.493], [9.472, 12.552, 5.646]]}}, "run_times": ["melt and quench on a learned NEP in LAMMPS, and an anneal on PET-MAD-S 1.6, 6 runs (98 to 102 atoms): 824 to 1,818 s each on 4 vCPUs (AMD EPYC).", "r²SCAN+rVV10 relaxation in VASP, 6 runs (98 to 102 atoms): 648 to 2,774 s each on 16 vCPUs (AMD EPYC, Intel Xeon).", "r²SCAN response to a field in VASP, 4 runs (98 to 102 atoms): 1,253 to 2,149 s each on 16 vCPUs (AMD EPYC, Intel Xeon).", "r²SCAN+rVV10 force constants in VASP, 4 runs (98 to 102 atoms): 404 to 1,145 s each on 16 vCPUs (AMD EPYC, Intel Xeon).", "r²SCAN+rVV10 elastic constants in VASP, 6 runs (98 to 102 atoms): 944 to 1,758 s each on 16 vCPUs (AMD EPYC, Intel Xeon).", "HSE06 levels in VASP, 4 runs (98 to 102 atoms): 226 to 284 s each on 16 vCPUs (AMD EPYC).", "r²SCAN optical spectrum in VASP, 4 runs (98 to 102 atoms): 528 to 1,400 s each on 16 vCPUs (AMD EPYC)."]}